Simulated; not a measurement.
{"formula": "YScPd6", "space_group": "P4/mmm", "property": "optical response and colour of a metal", "method": {"name": "r²SCAN", "program": "dft", "known_error": "In our tests on 21 metals, its reflectance near 633 nm missed the measured one by 4 percentage points in the median, but by 19 to 28 in copper, TiN and AuAl₂, and in an earlier test by 38 in VN."}, "notes": ["The spectrum is that of independent particles, without local fields or spin–orbit coupling. The free electrons' damping isn't calculated, but taken as 0.1 eV. The transitions between bands are smeared by 0.1 eV, and their lifetimes, which would smooth peaks and dips, are left out.", "A reflectance is a flat surface's at normal incidence, and the colour is that of its mirror reflection in daylight. They and ε are means over polarisations. The film is free-standing and has that mean ε, and the sunlight is AM1.5G. The sphere is far smaller than the wavelength, and a value for a range is a mean over photon energy.", "The lowest plasmon is taken as the first energy at which ε₁ rises through zero with an ε₂ under 2, or under 5 if that zero is sharp. The strongest peak of energy loss can lie far higher. Over 8 eV ε₁ often grazes zero, so the plasmon can be many eV wide, and another zero could have counted. Its energy hasn't been tested against measurement."], "structure": {"cell": {"a": 4.043, "c": 8.043}, "sites": [["Y", "1a", 0, 0, 0], ["Sc", "1b", 0, 0, 0.5], ["Pd", "1c", 0.5, 0.5, 0], ["Pd", "1d", 0.5, 0.5, 0.5], ["Pd", "4i", 0, 0.5, 0.2596]], "relaxed_in": "r²SCAN", "starting_structure": "a calculated one from the Alexandria database"}, "values": {"unscreened_plasma_energy_of_free_electrons_eV": 4.54, "polarisation_of_plasmon_and_onset": "none, as they are those of the mean ε", "lowest_plasmon_eV": 9.09, "interband_onset_eV": null, "reflectance_percent": {"450 nm": 66, "550 nm": 55, "633 nm": 48, "650 nm": 47}, "permittivity_at_633_nm": {"ε1": 21, "ε2": 17}, "interband_ε2": {"0.5 eV": 5.5, "0.75 eV": 3.3, "1 eV": 16, "1.25 eV": 5.9, "1.5 eV": 7.8, "2 eV": 18, "3 eV": 16, "5 eV": 8.7}, "colour_CIELAB": {"L*": 79, "a*": -1, "b*": -9, "C*": 9}, "sunlight_absorbed_by_an_opaque_piece_percent": 49, "daylight_through_a_10_nm_film_percent": 14, "width_of_hyperbolic_range_eV": 0.0, "absorption_of_a_small_sphere_in_water_um2_per_um3": {"400 to 700 nm": 8.3, "700 to 1350 nm": 5.6}, "mean_interband_ε2_from_800_to_2500_nm": 7.5}, "ground_state": {"method": "r²SCAN", "program": "dft", "energy_above_hull_meV_per_atom": 4, "magnetic_order": "none"}, "notes_on_the_results": {"notes": ["The free electrons' plasma energy is 4.54 eV (4.5 across c and 4.6 along c). The mean ε₁ first rises through zero at 0.86 eV, but with an ε₂ of 12 that is too damped to count as a plasmon. The lowest zero that is sharp, or has little loss, is the plasmon at 9.09 eV.", "Up to 8 eV, the mean ε₂ of the transitions between bands has local peaks of 16 at 1.0 eV, 37 at 2.6 eV and 16 at 4.0 eV. It is already over 1 at 0.3 eV, the lowest energy that is looked at, so no onset is given. A clear window, in which it stays under 1 just above the plasmon, is looked for only where the plasmon lies under 5 eV.", "Between 0.5 and 5 eV, a small sphere of it in water absorbs with its most prominent peak at 1.16 eV, where its cross-section for each volume is 11 μm² per μm³ and ε is 0.24 + 9.1i. By 5 eV that cross-section has risen further, to 60. The sphere's plasmon needs ε₁ near −3.5 and a small ε₂.", "From 3.91 eV to 4.01 eV, ε₁ is negative for one polarisation and positive for another, and that is the widest of several such stretches. But to count as hyperbolic it has to be larger in size than ε₂ in both, and no such range is 0.05 eV wide. Within that stretch it comes nearest at 3.96 eV, where ε is −1.0 + 15i across c and 1.3 + 16i along c."]}, "run_times": {"this_property": ["r²SCAN single point with independent-particle optics (8 atoms, 486 k-points, 146 bands, k·p interpolation between the k-points): 1.7 min on 4 vCPUs (AMD EPYC)."]}}